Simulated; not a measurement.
{"formula": "RbBrO3", "space_group": "R3m", "property": "refractive index and optical absorption", "method": {"name": "r²SCAN by independent particles, moved to HSE06's gap, without excitons, local fields, phonons or spin–orbit coupling", "program": "dft", "known_error": "In our tests on 54 crystals with direct gaps over 1.2 eV, it missed the refractive index measured below the gap by 3% on average, while Abbe numbers were about a quarter too high, and absorption near the edge was often only half the measured."}, "notes": ["Local fields, which are strong in a molecule or a molecular ion, would lower the index most along its bonds, and can halve the birefringence.", "Coordinates of k are in the reciprocal axes of the conventional cell.", "The remaining notes are on the crystal's structure and ground state.", "The gap in r²SCAN is typically 20 to 30% too narrow, by our tests."], "caution": "Some of these results are doubtful; see the notes after them.", "structure": {"cell": {"a": 6.204, "c": 8.099}, "sites": [["Rb", "3a", 0, 0, 0], ["Br", "3a", 0, 0, 0.4731], ["O", "9b", 0.1409, 0.8591, 0.3877]], "relaxed_in": "r²SCAN", "starting_structure": "a calculated one from the Materials Project"}, "values": {"refractive_index_at_long_wavelengths": 1.73, "electronic_permittivity": 3.01, "refractive_index_at_589_nm": 1.76, "refractive_index_at_589_nm_by_polarisation": {"across c": 1.84, "along c": 1.61}, "birefringence_at_long_wavelengths": 0.209, "birefringence_at_589_nm": 0.226, "abbe_number": 37, "onset_of_direct_absorption_at_1_per_μm_eV": 5.41, "onset_above_band_gap_eV": 0.0, "onset_of_direct_absorption_at_10_per_μm_eV": 5.67, "direct_absorption_at_589_nm_per_μm": 0, "efficiency_of_an_ideal_solar_cell_0.5_μm_thick_by_direct_absorption_percent": 0.0}, "ground_state": {"method": "r²SCAN", "program": "dft", "energy_above_hull_meV_per_atom": 134, "magnetic_order": "none"}, "notes_on_the_results": {"notes": ["Every transition is moved up by 1.01 eV, which makes the least direct gap 5.41 eV, as in HSE06. That is also its band gap.", "The transition across r²SCAN's least direct gap, at the zone-boundary point k = (0, 0, 1.5), is allowed: its Kane energy 2|p|²/m is 3.33 eV, as a mean over polarisations (5.0 across c and 0.00 along c). That is summed over the 2 transitions within about 0.03 eV of the lowest.", "Some polarisation reaches 1 per μm at 5.41 eV, and at 5.66 eV all of them do, a spread of 0.25 eV. By axis, it is first reached at 5.41 eV across c and 5.66 eV along c.", "Up to 12 eV, the mean ε₂, smoothed, has peaks of 3.1 at 6.6 eV, 3.3 at 8.5 eV, 0.99 at 9.9 eV and 3.5 at 11.4 eV.", "Spin–orbit coupling, which is left out, narrows the band gap by 0.09 eV, and may move the onsets by as much.", "The onsets share the error of HSE06's gap. In our tests on crystals other than halides to which it gave 4 to 6 eV, HSE06 missed 14 measured band gaps by 0.4 eV on average, nearly always too narrow, and 28 edges of absorption by as much, either way.", "The remaining notes are on the crystal's structure and ground state.", "Learned potentials relaxed some other structures of this formula and put them higher, and DFT didn't calculate them, so one may still be lower."]}, "run_times": {"this_property": ["HSE06 single point with band energies (5 atoms, 54 k-points, bands at 1 k-point): 8 s on 16 vCPUs (AMD EPYC).", "r²SCAN single point with independent-particle optics, 2 runs (5 atoms, 196 k-points): 5 s (1 k-point for the optics, 11 empty bands) and 36 s (19 empty bands) on 4 vCPUs (AMD EPYC).", "Together these used 4.9 vCPU-minutes."]}}